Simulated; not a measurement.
{"formula": "Ba2LuWO6", "space_group": "R-3m", "property": "orbital make-up of the electronic states", "method": {"name": "r²SCAN+U (U = 3 eV on W), with Löwdin's projections of the states", "program": "our DFT code", "known_error": "In our tests on eleven compounds of Cr to Ni, VASP's U, which acts on other orbitals than our DFT code's, gave the d states 1 to 9 points more of the valence edge, in one made the lowest empty state another band's, and moved the d states' centre up by up to 0.4 eV and the anion's p down by up to 0.6 in the five where those were compared, while another choice of orbitals often changes a share by 10 to 60% of itself."}, "notes": ["Our DFT code projects the states on free atoms' orbitals, made orthogonal by Löwdin's method, and our own script averages over energy, so counts and shares are approximate.", "A shell's centre is the mean energy of the middle 80% of its filled states, over all its element's atoms, and its marks are the means around their 10% and 90% points. Its count includes its share of the bonds, so a formally empty shell has one too.", "What a shell has below the lowest energy that is counted, as in the 2s bands of N, O and F, is left out, so its count can be short.", "Energies are from the valence-band top, and states are counted down to −12 eV, or −17 for Ba 5p. A shell may have gaps between its marks, so its centre is a mean and needn't be a level. Weight in a distant band can pull a mark far out, and the centre too.", "The U lowers the filled states of the shell that it acts on and raises the empty ones, so these figures depend on its size.", "The shares of the highest filled and the lowest empty state are means over any states that are degenerate with them. Those within 0.3 eV can differ, since a flatter band nearby can outweigh that state.", "The rest of the states lies in shells that aren't named, such as most elements' outer s, or in no orbital, as between the atoms. Most metals' empty p shells aren't projected on, so their neighbours' counts and shares take in part of that weight.", "The empty d shell of Ba is projected on for the shares, and not for the counts.", "The d shells of Ba and Lu are wide enough to take in part of the neighbours' states, so their weight in the filled states can be too high.", "r²SCAN puts Lu's filled 4f levels too high, so their centre is too shallow.", "These states are calculated without spin–orbit coupling, which would split Ba 5p, Lu 4f and W 5d.", "The remaining notes are on the crystal's structure and ground state.", "The gap in r²SCAN+U may be too narrow, but a U on Mo or W can also open a gap in a crystal that is really a metal.", "The magnetic orders were compared without spin–orbit coupling, which is strong on W, and can change which is lowest.", "r²SCAN+U can choose the wrong magnetic order, or give one to a crystal that really has none.", "A U can give moments to a compound with one d electron that really has none, as it does the metal SrVO₃, and VO₂, whose ions really pair.", "With a U, an order of the d orbitals can distort a crystal far more than it really does."], "caution": "The crystal's structure or ground state is in some doubt; see the notes after the results.", "structure": {"cell": {"a": 5.942, "c": 14.274}, "sites": [["Ba", "6c", 0, 0, 0.2511], ["Lu", "3a", 0, 0, 0], ["W", "3b", 0, 0, 0.5], ["O", "18h", 0.1596, 0.8404, 0.5777]], "relaxed_in": "r²SCAN+U (U = 3 eV on W)", "starting_structure": "a calculated one, made by putting other elements into a structure from the Materials Project or the Crystallography Open Database and relaxing it with the learned potential PET-OMat"}, "values": {"filled_shells": {"Ba 5p": {"electrons_per_atom": 5.9, "centre_eV": -13.02, "lower_mark_eV": -13.3, "upper_mark_eV": -12.1}, "Lu 5d": {"electrons_per_atom": 1.3, "centre_eV": -4.76, "lower_mark_eV": -6.6, "upper_mark_eV": -2.8}, "Lu 4f": {"electrons_per_atom": 14.0, "centre_eV": -3.73, "lower_mark_eV": -4.2, "upper_mark_eV": -3.1}, "W 5d": {"electrons_per_atom": 3.2, "centre_eV": -5.41, "lower_mark_eV": -6.8, "upper_mark_eV": -0.5}, "O 2p": {"electrons_per_atom": 5.0, "centre_eV": -4.27, "lower_mark_eV": -6.4, "upper_mark_eV": -2.7}}, "shares_within_0.3_eV_of_the_valence_band_top_percent": {"W 5d": 51, "O 2p": 36, "Ba 5d": 5, "Lu 5d": 5, "the rest": 3}, "shares_within_0.3_eV_of_the_conduction_band_bottom_percent": {"W 5d": 61, "Lu 5d": 16, "O 2p": 14, "Ba 5d": 7, "the rest": 2}, "shares_of_the_highest_filled_state_percent": {"W 5d": 52, "O 2p": 39, "Ba 5d": 5, "Lu 5d": 2, "the rest": 3}, "shares_of_the_lowest_empty_state_percent": {"W 5d": 58, "Lu 5d": 22, "O 2p": 11, "Ba 5d": 8, "the rest": 2}}, "ground_state": {"method": "r²SCAN+U", "program": "our DFT code", "energy_above_hull_meV_per_atom": 6, "magnetic_order": "antiferromagnetic"}, "notes_on_the_results": {"notes": ["The highest energy at which Ba 5p holds most of the states is −12.77 eV, and the next band begins 5.60 eV above that.", "The remaining notes are on the crystal's structure and ground state.", "The crystal's relaxation began in space group I4/mmm with 10 atoms in the primitive cell, and didn't keep that symmetry.", "The lowest calculated mixture of competing phases rests on the fitted energy of W, with which that metal's compounds are usually off by 0.1 eV for each of its atoms, and seldom by over 0.3. Alloys and other metal-rich compounds of W are left out in r²SCAN+U, and one of them might lower the mixture.", "The electrons with a U may settle in several states, and this is the lowest that a search found in this cell."]}, "run_times": {"this_property": ["Our DFT code, r²SCAN+U single point with density of states, 2 runs (20 atoms, 5×5×5 k-mesh, 12×12×12 k-mesh for the density of states, spin-polarised): 5.9 to 6.7 min each on 16 vCPUs (Intel Xeon).", "Of these, the runs added for the analysis of the shells (methods run: r²SCAN+U) used 94 vCPU-minutes.", "Of these, the runs added for the analysis of the band edges (methods run: r²SCAN+U) used 1.8 vCPU-hours.", "A calculation may also rest on runs that weren't added for it."]}}